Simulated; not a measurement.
{"formula": "In2AlP3", "space_group": "I-4m2", "property": "Bader charges", "method": {"name": "r²SCAN, with Bader's analysis of the density", "program": "our DFT code", "known_error": "In our tests on over 100 crystals, our DFT code's and VASP's mean charges of an element differed by 0.01 e in the median, and by about 0.3 e at most, in perchlorates, where our DFT code's match a calculation with all the electrons."}, "notes": ["Sites are numbered by element in the order of the structure's list, and are given only where an element's atoms differ by 0.05 e or more.", "A Bader charge is not an oxidation state: in a salt it's usually smaller, and in an alloy it also counts how the atoms share the space.", "Our own script averages the atoms' charges, and gives any maximum of the density on a bond between two like atoms of a non-metal or metalloid to those atoms.", "The remaining notes are on the crystal's structure and ground state.", "The gap in r²SCAN is typically 20 to 30% too narrow, by our tests."], "structure": {"cell": {"a": 4.067, "c": 17.308}, "sites": [["In", "4e", 0, 0, 0.3377], ["Al", "2a", 0, 0, 0], ["P", "2c", 0, 0.5, 0.25], ["P", "4f", 0, 0.5, 0.5737]], "relaxed_in": "r²SCAN", "starting_structure": "a calculated one, made by putting other elements into a structure from the Materials Project or the Crystallography Open Database and relaxing it with the learned potential PET-OMat"}, "values": {"mean_charges_e": {"In": 0.96, "Al": 2.17, "P": -1.37}, "charges_of_unlike_sites_e": {"P1": -0.98, "P2": -1.56}, "mean_basin_volumes_Å3": {"In": 21.0, "Al": 6.8, "P": 31.4}}, "ground_state": {"method": "r²SCAN", "program": "our DFT code", "energy_above_hull_meV_per_atom": 15, "magnetic_order": "none"}, "run_times": {"this_property": ["Our DFT code, r²SCAN single point with Bader charges (6 atoms, 243 k-points): 7 s on 4 vCPUs (AMD EPYC)."]}}